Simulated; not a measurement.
{"material": "Hf0.5Zr0.5O2 with Ba on 3.12% of the cation sites and W on 3.12% of the cation sites, stress-free", "series": ["Hf0.5Zr0.5O2 with 1 X on cation sites and 1 W on cation sites, in a cell of 32 formula units, stress-free: the element X changes", "Fluorite oxides with 1 Ba on cation sites and 1 W on cation sites, in a cell of 32 formula units, stress-free: the host changes", "Hf0.5Zr0.5O2 with n Ba on cation sites and n W on cation sites, in a cell of 32 formula units, stress-free: the number n changes"], "method": "Plane-wave PAW DFT in our DFT code, with static nuclei, in a neutral periodic cell of 32 formula units, Hf15Zr15BaWO64. Structures were searched with the learned potential PET-MAD, which also proposed the steps, and relaxed on r²SCAN+rVV10's forces at the k-point (¼, ¼, ¼). Values in r²SCAN, PBEsol and LDA are each relaxed again in that functional, on its own lattice, and HSE06's are single points on the r²SCAN+rVV10 structures. Energies, gaps and charges are taken on four k-points that include Γ, after a search for lower electronic states, which also tries spin in the main method, and in the others if the gap is narrow. A gap is between the last filled and the first empty level there, a defect's included. The smooth cutoff is centred at 570 eV, or 510 eV in HSE06. The cell's edges are free and its angles held, but for the monoclinic phase's own. The polar phase's long axis is a, its polar and spacer layers alternate along b, and its polar axis is c. Space groups are those of the pure oxides. Each phase was tested for a plateau by relaxing its atoms further, towards 0.001 eV/Å, and then its cell if they moved, and any fall of over 0.5 meV per formula unit was kept. The cations are in one fixed quasi-random arrangement. Coordinations are Hoppe's effective ones, with their weighted bond lengths. The search for the tetragonal phase leans against forms in which Hf and Zr lose their eighth bond, and of two searches for a sevenfold phase, one that keeps it whole is preferred to one that half collapses. Two cells' levels are lined up by the mean electrostatic potential at their O atoms. There is no vibrational, surface or interface energy.", "known_errors": ["The checks against measurements give mean differences, for r²SCAN+rVV10 unless another method is named. Our marks were set beforehand. A value's is in brackets, and changes between compositions or stresses have to be within 50% of their size, with 80% going the right way.", "The polar phase's lattice constants, against measured ones of HfO2 with Ce, Y or Zr and of ZrO2: 0.6% off on 16 values (mark 1%). This met our marks.", "The HSE06 gap, against a film of Hf0.5Zr0.5O2: 6% too high on 1 value (mark 10%). This met our marks.", "The tetragonal phase's energy over the monoclinic's at 0 K, against the heats of that change in hot HfO2 and ZrO2: 28% too high on 2 values (mark 30%); the change is 98% off. This missed our marks.", "Whether the dopants with which one lab found a high remanent polarisation (Y, La, Sr, Ba, Nd, Sm and Er) favour polar over monoclinic HfO2, at 6.25%, more than those with a low one (Al, Ga, In, Mg, Co and Ni): 42 of 42 pairs go the right way. This met our marks. The order within either group wasn't tested.", "Which way HfO2's phases move with more Y, Sr, Ba, Mg or Ce, against experiment: 5 of 6 go the right way. This met our marks. The wrong one is Mg's.", "Other dopants weren't checked, nor the effects of vacancies or strain.", "VASP's r²SCAN+rVV10 differs by 6% on 23 energies (of 36 meV per formula unit on average).", "In undoped crystals, on 33 energies (of 47 meV per formula unit on average), the differences from the RPA are 6% for r²SCAN+rVV10, 33% for r²SCAN, 13% for PBEsol, 35% for LDA and 50% for HSE06.", "A doped cell's stress-free phases are searched twice, the second time harder. So a lower form may remain.", "Another quasi-random arrangement of the dopants changed 84 energies between phases by 24% on average, and 28 meV per formula unit at most."], "doubts": ["Some of these results are doubtful; see the notes after them."], "energy_over_the_polar_phase_meV_per_formula_unit": {"monoclinic (P2₁/c)": {"r²SCAN+rVV10": -26.9, "r²SCAN": -39.8, "PBEsol": -42.8, "LDA": -33.3, "HSE06": -46.9, "methods_agree_on_the_sign": "yes"}, "antipolar orthorhombic (Pbca)": {"r²SCAN+rVV10": -20.4, "r²SCAN": -14.3, "PBEsol": -16.8, "LDA": -20.9, "HSE06": -10.3, "methods_agree_on_the_sign": "yes"}, "non-polar orthorhombic (Pbcn)": {"r²SCAN+rVV10": 44.6, "r²SCAN": 9.9, "PBEsol": 44.4, "HSE06": -7.6, "methods_agree_on_the_sign": "no among these, but there is no value in LDA"}}, "lowest_of_these": {"r²SCAN+rVV10": "monoclinic", "r²SCAN": "monoclinic", "PBEsol": "monoclinic", "LDA": "monoclinic", "HSE06": "monoclinic"}, "r²SCAN+rVV10_over_the_polar_phase_in_two_other_quasi_random_arrangements_searched_once_meV_per_formula_unit": [{"monoclinic": -32.0, "antipolar": -21.9, "tetragonal": 10.8, "Pbcn": 42.0}, {"monoclinic": -29.9, "antipolar": -15.1, "tetragonal": 23.4, "Pbcn": 40.0}], "changes": {"from": "Hf0.5Zr0.5O2, stress-free", "the monoclinic (P2₁/c) phase's energy over the polar phase's, in meV per formula unit": {"r²SCAN+rVV10": 12.0, "r²SCAN": 15.9, "PBEsol": 13.6, "LDA": 10.9, "HSE06": 18.7, "methods_agree_on_the_sign": "yes"}, "the antipolar orthorhombic (Pbca) phase's energy over the polar phase's, in meV per formula unit": {"r²SCAN+rVV10": -3.6, "r²SCAN": -1.3, "PBEsol": -2.8, "LDA": -5.0, "HSE06": 0.2, "methods_agree_on_the_sign": "too close to tell"}, "the non-polar orthorhombic (Pbcn) phase's energy over the polar phase's, in meV per formula unit": {"r²SCAN+rVV10": -43.7, "r²SCAN": -36.6, "PBEsol": -41.1, "HSE06": -27.1, "methods_agree_on_the_sign": "yes among these, but there is no value in LDA"}, "the polar phase's gap, in eV": {"r²SCAN+rVV10": -1.93, "r²SCAN": -1.82, "PBEsol": -1.71, "LDA": -1.85, "HSE06": -2.04, "methods_agree_on_the_sign": "yes"}, "the polar phase's last filled and first empty levels, in eV": {"HSE06": [0.32, -1.72]}}, "phases": {"polar orthorhombic (Pca2₁)": {"search": "PET-MAD relaxed 51 starts, of which 51 kept this phase, and r²SCAN+rVV10 refined 3.", "r²SCAN+rVV10": {"a_b_c_A": [5.275, 5.066, 5.091], "volume_per_cation_site_A3": 34.01, "by_element": {"Ba": {"coordination": 6.9, "bond_A": 2.488, "bader_charge_e": 1.54}, "Hf": {"coordination": 6.6, "bond_A": 2.133, "bader_charge_e": 2.73}, "Zr": {"coordination": 6.6, "bond_A": 2.142, "bader_charge_e": 2.69}, "W": {"coordination": 6.1, "bond_A": 1.968, "bader_charge_e": 3.13}, "O": {"coordination": 3.3, "bond_A": 2.128, "bader_charge_e": -1.34}}, "mean_anion_shifts_from_fluorite_A": {"tetragonal_along_a": 0.359, "polar_along_c": 0.282, "antipolar_along_c": 0.281}, "rms_shift_from_the_pure_phase_A": 0.12}, "r²SCAN": {"a_b_c_A": [5.298, 5.077, 5.107]}, "PBEsol": {"a_b_c_A": [5.265, 5.06, 5.084]}, "LDA": {"a_b_c_A": [5.216, 5.023, 5.04]}, "gap_eV": {"r²SCAN+rVV10": 2.65, "r²SCAN": 2.76, "PBEsol": 2.32, "LDA": 2.2, "HSE06": 3.68}}, "monoclinic (P2₁/c)": {"search": "PET-MAD relaxed 51 starts, of which 51 kept this phase, and r²SCAN+rVV10 refined 5.", "r²SCAN+rVV10": {"a_b_c_A": [5.262, 5.128, 5.229], "angles_deg": [90.0, 90.0, 98.7], "volume_per_cation_site_A3": 34.87, "by_element": {"Ba": {"coordination": 6.6, "bond_A": 2.477, "bader_charge_e": 1.53}, "Hf": {"coordination": 6.7, "bond_A": 2.129, "bader_charge_e": 2.72}, "Zr": {"coordination": 6.7, "bond_A": 2.142, "bader_charge_e": 2.68}, "W": {"coordination": 6.3, "bond_A": 1.975, "bader_charge_e": 3.13}, "O": {"coordination": 3.3, "bond_A": 2.129, "bader_charge_e": -1.34}}}, "r²SCAN": {"a_b_c_A": [5.31, 5.158, 5.225], "angles_deg": [90.0, 90.0, 99.0]}, "PBEsol": {"a_b_c_A": [5.274, 5.133, 5.216], "angles_deg": [90.0, 90.0, 99.2]}, "LDA": {"a_b_c_A": [5.212, 5.082, 5.183], "angles_deg": [90.0, 90.0, 99.0]}, "gap_eV": {"r²SCAN+rVV10": 2.41, "r²SCAN": 2.43, "PBEsol": 2.09, "LDA": 2.05, "HSE06": 3.44}, "last_filled_and_first_empty_levels'_shifts_from_the_polar_phase_eV": {"HSE06": [0.06, -0.18]}}, "antipolar orthorhombic (Pbca)": {"search": "PET-MAD relaxed 51 starts, of which 51 kept this phase, and r²SCAN+rVV10 refined 2.", "r²SCAN+rVV10": {"a_b_c_A": [5.253, 5.033, 5.087], "volume_per_cation_site_A3": 33.63, "by_element": {"Ba": {"coordination": 7.0, "bond_A": 2.503, "bader_charge_e": 1.54}, "Hf": {"coordination": 6.8, "bond_A": 2.136, "bader_charge_e": 2.73}, "Zr": {"coordination": 6.7, "bond_A": 2.147, "bader_charge_e": 2.69}, "W": {"coordination": 6.5, "bond_A": 1.979, "bader_charge_e": 3.13}, "O": {"coordination": 3.3, "bond_A": 2.132, "bader_charge_e": -1.34}}}, "r²SCAN": {"a_b_c_A": [5.263, 5.048, 5.104]}, "PBEsol": {"a_b_c_A": [5.246, 5.027, 5.081]}, "LDA": {"a_b_c_A": [5.207, 4.987, 5.035]}, "gap_eV": {"r²SCAN+rVV10": 2.45, "r²SCAN": 2.46, "PBEsol": 2.12, "LDA": 2.09, "HSE06": 3.5}, "last_filled_and_first_empty_levels'_shifts_from_the_polar_phase_eV": {"HSE06": [0.13, -0.06]}}, "tetragonal (P4₂/nmc)": {"search": "PET-MAD relaxed 59 starts, of which 17 kept this phase, and r²SCAN+rVV10 refined 3.", "not_found": "In r²SCAN+rVV10 it relaxed to a structure nearer to the polar phase. It ended 0.20 Å rms from the pure polar phase, with 1 atom over 0.7 Å from its sites, and 18% of the way to the Pbcn phase. That end lies at +5.9 meV per formula unit from the polar phase."}, "non-polar orthorhombic (Pbcn)": {"search": "PET-MAD relaxed 51 starts, of which 50 kept this phase, and r²SCAN+rVV10 refined 4.", "r²SCAN+rVV10": {"a_b_c_A": [5.63, 4.999, 5.186], "volume_per_cation_site_A3": 36.49, "by_element": {"Ba": {"coordination": 7.1, "bond_A": 2.555, "bader_charge_e": 1.55}, "Hf": {"coordination": 5.8, "bond_A": 2.082, "bader_charge_e": 2.73}, "Zr": {"coordination": 5.8, "bond_A": 2.103, "bader_charge_e": 2.7}, "W": {"coordination": 5.5, "bond_A": 1.907, "bader_charge_e": 3.16}, "O": {"coordination": 2.8, "bond_A": 2.082, "bader_charge_e": -1.34}}}, "r²SCAN": {"a_b_c_A": [5.73, 4.968, 5.234]}, "PBEsol": {"a_b_c_A": [5.649, 4.985, 5.187]}, "gap_eV": {"r²SCAN+rVV10": 3.36, "r²SCAN": 3.37, "PBEsol": 3.01, "HSE06": 4.43}, "last_filled_and_first_empty_levels'_shifts_from_the_polar_phase_eV": {"HSE06": [-0.39, 0.36]}}}, "r²SCAN+rVV10_structure_of_the_polar_phase": {"cell_A": [[10.55, 0.0, 0.0], [0.0, 10.131, 0.0], [0.0, 0.0, 10.181]], "fractional_positions": {"Ba": "0.0056 0.9992 0.0006", "Hf": "0.0183 0.0095 0.5001; 0.9857 0.2407 0.7500; 0.0156 0.5096 0.5006; 0.9791 0.7446 0.2582; 0.2664 0.2428 0.5009; 0.2668 0.7439 0.5028; 0.4890 0.2418 0.2538; 0.4844 0.2392 0.7516; 0.5169 0.5068 0.9987; 0.5179 0.5034 0.5026; 0.4835 0.7438 0.2470; 0.7333 0.0102 0.7503; 0.7633 0.2455 0.0024; 0.7690 0.2404 0.5031; 0.7649 0.7363 0.9965", "Zr": "0.9846 0.2445 0.2537; 0.0125 0.5083 0.9990; 0.9836 0.7387 0.7447; 0.2363 0.0128 0.2539; 0.2363 0.0086 0.7442; 0.2627 0.2391 0.9923; 0.2350 0.5070 0.7513; 0.2727 0.7417 0.9948; 0.5153 0.0085 0.0009; 0.5161 0.0068 0.4993; 0.4883 0.7398 0.7477; 0.7351 0.0126 0.2487; 0.7324 0.5115 0.2513; 0.7350 0.5047 0.7476; 0.7628 0.7443 0.5024", "W": "0.2317 0.5135 0.2493", "O": "0.1429 0.1638 0.1383; 0.1178 0.1480 0.3797; 0.1327 0.1449 0.6207; 0.1337 0.1610 0.8616; 0.0731 0.4251 0.1961; 0.1888 0.4160 0.4183; 0.0685 0.4082 0.6741; 0.1851 0.4147 0.9355; 0.1468 0.6397 0.1327; 0.1157 0.6422 0.3733; 0.1374 0.6412 0.6222; 0.1166 0.6408 0.8753; 0.0778 0.9052 0.2195; 0.1918 0.9168 0.4467; 0.0653 0.9103 0.6813; 0.2048 0.8989 0.9122; 0.3852 0.1199 0.1263; 0.3682 0.1099 0.3769; 0.3853 0.1094 0.6232; 0.3705 0.1016 0.8739; 0.3126 0.3659 0.1935; 0.4336 0.3408 0.4307; 0.3163 0.3398 0.6785; 0.4304 0.3420 0.9285; 0.3812 0.6002 0.1290; 0.3520 0.6032 0.3662; 0.3861 0.6047 0.6192; 0.3714 0.6037 0.8727; 0.3233 0.8464 0.1731; 0.4339 0.8368 0.4255; 0.3230 0.8382 0.6756; 0.4462 0.8329 0.9321; 0.6299 0.1480 0.1257; 0.6171 0.1466 0.3757; 0.6355 0.1444 0.6254; 0.6104 0.1428 0.8761; 0.5647 0.4077 0.1771; 0.6838 0.4075 0.4298; 0.5659 0.4060 0.6778; 0.6779 0.4069 0.9280; 0.6304 0.6444 0.1261; 0.6068 0.6419 0.3764; 0.6345 0.6409 0.6252; 0.6197 0.6422 0.8753; 0.5686 0.9107 0.1826; 0.6834 0.9112 0.4293; 0.5670 0.9101 0.6779; 0.6893 0.9130 0.9315; 0.8671 0.1268 0.1408; 0.8693 0.1066 0.3807; 0.8867 0.1045 0.6252; 0.8483 0.1288 0.8627; 0.8240 0.3589 0.1735; 0.9342 0.3433 0.4310; 0.8203 0.3412 0.6755; 0.9409 0.3355 0.9357; 0.8866 0.6144 0.1246; 0.8629 0.6083 0.3758; 0.8844 0.6044 0.6217; 0.8648 0.5826 0.8746; 0.8224 0.8479 0.1736; 0.9338 0.8377 0.4360; 0.8137 0.8414 0.6772; 0.9220 0.8056 0.9142"}}, "notes_on_the_results": {"doubts": ["In LDA, the Pbcn phase relaxed to a structure nearer to the polar phase. It ended 0.12 Å rms from the pure polar phase, with 0 atoms over 0.7 Å from its sites, and 4% of the way to another variant of it."]}, "run_times": ["one phase's search with PET-MAD, and its r²SCAN+rVV10 relaxations in our DFT code, 20 runs (96 atoms): 143 to 583 s each on 8 vCPUs (AMD EPYC 9755, Intel Xeon).", "tighter r²SCAN+rVV10 relaxations of the phases in our DFT code, 14 runs (96 atoms): 53 to 96 s each on 8 vCPUs (AMD EPYC 9755).", "r²SCAN+rVV10 single points in our DFT code, with a search for lower electronic states and Bader charges (96 atoms): 1,735 s on 8 vCPUs (AMD EPYC 9755).", "the phases, bands and saddle relaxed again in r²SCAN, in our DFT code, with steps from PET-MAD (96 atoms): 2,544 s on 8 vCPUs (AMD EPYC 9755).", "tighter r²SCAN relaxations of the phases in our DFT code (96 atoms): 387 s on 8 vCPUs (AMD EPYC 9755).", "r²SCAN single points in our DFT code, with a search for lower electronic states (96 atoms): 706 s on 8 vCPUs (AMD EPYC 9755).", "the phases, bands and saddle relaxed again in PBEsol, in our DFT code, with steps from PET-MAD (96 atoms): 1,254 s on 8 vCPUs (AMD EPYC 9755).", "tighter PBEsol relaxations of the phases in our DFT code (96 atoms): 236 s on 8 vCPUs (AMD EPYC 9755).", "PBEsol single points in our DFT code, with a search for lower electronic states (96 atoms): 240 s on 8 vCPUs (AMD EPYC 9755).", "the phases, bands and saddle relaxed again in LDA, in our DFT code, with steps from PET-MAD (96 atoms): 2,194 s on 8 vCPUs (AMD EPYC 9755).", "tighter LDA relaxations of the phases in our DFT code (96 atoms): 110 s on 8 vCPUs (AMD EPYC 9755).", "LDA single points in our DFT code, with a search for lower electronic states (96 atoms): 135 s on 8 vCPUs (AMD EPYC 9755).", "HSE06 single points in our DFT code, with a search for lower electronic states (96 atoms): 70 s on one H100.", "r²SCAN+rVV10 single points in our DFT code, with a search for lower electronic states, 2 runs (96 atoms): 300 to 406 s each on 8 vCPUs (AMD EPYC 9755)."]}